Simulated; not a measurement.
{"formula": "AgScP2S6", "space_group": "P-31c", "property": "point defect", "of": {"defect": "Ag vacancy"}, "method": {"name": "HSE06 supercell at one k-point, with the atoms held where r²SCAN+rVV10 left them after a search in PBEsol, and corrected for its size", "program": "VASP 6.6.1, with our DFT code for the band gap and the permittivities, and pydefect 0.10.1 for the correction", "known_error": "This sort of defect wasn't checked systematically, but donors' levels deeper than 0.1 eV were 0.3 eV from measured ones on average, and anion vacancies' 0.5 eV; it binds localised holes less deeply than our study in r²SCAN, by up to 2 eV in the widest gaps."}, "notes": ["Charges from +3 to −1 were calculated, in a supercell of 60 atoms whose images lie 10.7 Å apart. There, at one mean-value k-point, away from Γ, VASP relaxed eleven defect structures with PBEsol, and then, with r²SCAN+rVV10, the best at each charge that the defect held. A relaxation stops, often at its first step in the second functional, once it is predicted to gain under 4 meV more in the first or 8 meV in the second, and that gain is counted. One that runs out of steps may have up to 50 meV left. The size correction (after Kumagai and Oba) uses a static permittivity of 5.4 to 12.4 by axis.", "The remaining notes are on the crystal's structure and ground state.", "r²SCAN+rVV10 puts Cu's and Ag's filled d levels too high, so such a compound's gap is typically 0.6 to 1.1 eV too narrow, and can close."], "caution": "Some of these results are doubtful; see the notes after them.", "values": {"host_band_gap_eV": 2.96, "stable_charges": [0, -1], "further_charges_may_be_stable": true, "transition_levels": [{"charges": "0/-1", "above_valence_band_eV": null, "below_conduction_band_eV": null}]}, "structure": {"cell": {"a": 6.163, "c": 12.914}, "sites": [["Ag", "2c", "1/3", "2/3", 0.25], ["Sc", "2a", 0, 0, 0.25], ["P", "4f", "1/3", "2/3", 0.6644], ["S", "12i", 0.0303, 0.3383, 0.6209]], "relaxed_in": "r²SCAN+rVV10", "starting_structure": "a measured one from the Crystallography Open Database"}, "ground_state": {"method": "r²SCAN+rVV10", "program": "our DFT code", "energy_above_hull_meV_per_atom": 0, "magnetic_order": "none"}, "notes_on_the_results": {"notes": ["VASP then ran HSE06 on two of the defect's structures and on the perfect cell, with the atoms held. Those are the states that were stable in r²SCAN or might become so, and the hybrid hasn't tested any other charge. The valence-band top is the perfect cell's highest level, moved by r²SCAN's step from its k-point to the true top, and the gap of 3.0 eV is HSE06's by our DFT code.", "As the Fermi level rises through the gap, the defect's charge goes from 0 to −1. (0/−1) isn't settled: at a charge of 0, the study in r²SCAN, with self-interaction taken out, traps its hole, and the hybrid binds it less than that study does, and by under 0.6 eV if at all, on a structure from that study. It isn't known whether the defect can turn positive.", "Counting from the valence-band top, the study from r²SCAN+rVV10's energies, in the same gap, has (0/−1) at 0.85 eV. That study's energy at a charge of 0 isn't plain r²SCAN's, whose self-interaction tends to spread a carrier. The trapped hole's energy is taken from its orbital, as calculated in the same structure without that carrier.", "At a charge of −1, its 6 nearest S (at first 2.78 Å away) move by under 0.05 Å on average.", "With self-interaction taken out, the study in r²SCAN traps a hole 0.85 eV from the valence-band top, at a charge of 0. Methods can differ by half an eV or more on such a carrier, even on one structure.", "These further numbers aren't settled. A state at a charge of 0 isn't counted, since a carrier is bound less than in r²SCAN with its self-interaction taken out. If it is counted, then by HSE06's own states, at 0 and −1, (0/−1) lies 0.49 eV above the valence-band top. The energy of so spread a hole depends on the cell. At its one k-point, the perfect crystal's highest filled level lies 0.04 eV below the valence-band top, and the hole gains up to 0.10 eV by exchange with itself.", "No starting structure put a second hole into the first one's distortion, so a state with two may lie lower than any here, which would deepen its level or add one.", "HSE06 often makes so wide a gap too narrow, by a few tenths of an eV or, in the widest, by over 2 eV, so levels may lie further from one edge or both than is given, and one just inside the true gap may be missed."]}, "run_times": {"this_property": ["Our DFT code, r²SCAN single point, 2 runs (20 atoms): 9 s (32 k-points) and 14 s (108 k-points) on 4 vCPUs (AMD EPYC).", "Our DFT code, r²SCAN single point with band energies, 3 runs (20 atoms, 32 k-points): from 7 s (bands at 31 k-points) to 9 s (bands at 26 k-points) on 16 vCPUs (AMD EPYC), summing to 24 s.", "Our DFT code, r²SCAN single point with band energies (20 atoms, 75 k-points, bands at 4 k-points): 10 s on 4 vCPUs (AMD EPYC).", "Our DFT code, HSE06 single point with band energies (20 atoms, 32 k-points, bands at 4 k-points): 1.7 min on 16 vCPUs (AMD EPYC).", "Our DFT code, r²SCAN DFPT Γ-point phonons, permittivity and Born charges with their ground state (20 atoms, 48 k-points, further k-points of its own for the field's response): 64 s on 16 vCPUs (AMD EPYC).", "pydefect, finite-size charge corrections, 24 runs: 2 to 6 s each on 4 vCPUs (AMD EPYC), summing to 74 s.", "Its runs, timed or not, include those on the perfect crystal, and the semilocal search for the defect's structures."]}}